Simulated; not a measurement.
{"formula": "La2Pt4P3", "space_group": "I-4m2", "property": "electric field gradients and quadrupole couplings", "method": {"name": "r²SCAN", "program": "dft", "known_error": "In our tests on 74 crystals, 83 quadrupole couplings of various elements lay typically 10% from the measured ones, and within 25% four times in five, though small ones can be far off."}, "notes": ["The gradients are for atoms at rest. Vzz is the tensor's principal value of largest size. A coupling is the size of eQVzz/h, for the isotope's tabulated quadrupole moment Q (Stone, IAEA, INDC(NDS)-0833, 2021). A site's number counts its element's sites in the structure's order.", "Spin–orbit coupling is left out, which can move the gradients at and beside Pt. In our tests it moved some heavy elements' by next to nothing, and Bi's in Bi₂Se₃ by over half."], "caution": "Some of these results are doubtful; see the notes after them.", "values": {"sites": {"La": {"Vzz_1e21_V_per_m2": 3.81, "asymmetry": 0.52, "Vzz_axis": "at right angles to c", "isotope": "139La", "quadrupole_coupling_size_MHz": 19.0, "highest_NQR_line_MHz": 3.96}, "Pt1": {"Vzz_1e21_V_per_m2": null}, "Pt2": {"Vzz_1e21_V_per_m2": null}, "P1": {"Vzz_1e21_V_per_m2": 1.38, "asymmetry": 0.0}, "P2": {"Vzz_1e21_V_per_m2": 2.87, "asymmetry": 0.39}}}, "structure": {"cell": {"a": 4.203, "c": 19.248}, "sites": [["La", "4e", 0, 0, 0.1283], ["Pt", "4e", 0, 0, 0.3046], ["Pt", "4f", 0, 0.5, 0.5002], ["P", "2c", 0, 0.5, 0.25], ["P", "4e", 0, 0, 0.4278]], "relaxed_in": "r²SCAN", "starting_structure": "a guess, made by putting other elements into another crystal's structure, and relaxing or resizing it with learned potentials"}, "ground_state": {"method": "r²SCAN", "program": "dft", "energy_above_hull_meV_per_atom": 0, "magnetic_order": "none"}, "notes_on_the_results": {"notes": ["In 10²¹ V/m², Vzz comes out as +41.3 (asymmetry 0.63) at Pt1 and −4.95 (asymmetry 0.41) at Pt2. That isn't given as a value, since it's what is left of large parts that cancel, on which our codes have disagreed.", "At P1 and P2, a coarser mesh of k-points may change the gradient by up to a quarter, or by 0.04 × 10²¹ V/m² where it is small."]}, "run_times": {"this_property": ["r²SCAN single point with electric field gradients (9 atoms, 2,352 k-points): 23 s on 16 vCPUs (AMD EPYC).", "r²SCAN single point with electric field gradients (9 atoms, 1,125 k-points): 32 s on 4 vCPUs (AMD EPYC).", "Together these used 8.3 vCPU-minutes."]}}